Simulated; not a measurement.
{"formula": "NaCeP2Se6", "space_group": "P2_1/c", "property": "relaxed structure and ground state", "method": {"name": "rev-vdW-DF2", "program": "VASP 6.6.1", "in_general": "The crystal is relaxed with density functional theory in VASP, a plane-wave PAW code, using rev-vdW-DF2, a nonlocal van der Waals functional, with spin. DFT starts from a learned potential's guess (PET-MAD or PET-OMat) where that lies near the starting structure, and from the starting structure too where the guess goes far. A few collinear magnetic orders are tried wherever a moment survives, and the relaxation keeps the starting symmetry unless such an order lowers it. All this is at 0 K, for perfectly ordered crystals, without zero-point energy, spin–orbit coupling or a Hubbard U. VASP gives the energies, forces and stresses, and our own optimiser moves the atoms and the cell, with the stress corrected for the finite cutoff.", "caveats": ["A partly filled f shell can have several states, which VASP didn't search, so this one may not be the lowest. We haven't tested this functional against measurements on such crystals."]}, "notes": ["Ce's 4f electrons are in the valence. Functionals often place such levels poorly, and we haven't tested rev-vdW-DF2 on them.", "A partly filled f shell can have several states, which VASP didn't search, so this one may not be the lowest. We haven't tested this functional against measurements on such crystals."], "caution": "Some of these results are doubtful; see the notes after them.", "values": {"volume_Å3_per_atom": 25.26, "density_g_per_cm3": 4.59, "formation_energy_eV_per_atom": -0.74, "band_gap_eV": 0.2, "least_direct_gap_eV": 0.2, "magnetic_order": "ferromagnetic", "net_spin_moment_μB_per_formula_unit": 1.0, "largest_atomic_spin_moment_μB": 0.99}, "structure": {"cell": {"a": 12.126, "b": 7.686, "c": 11.674, "beta": 111.78}, "sites": [["Na", "4e", 0.1426, 0.1066, 0.3751], ["Ce", "4e", 0.3422, 0.6067, 0.5869], ["P", "4e", 0.1921, 0.6134, 0.2462], ["P", "4e", 0.3198, 0.0997, 0.7478], ["Se", "4e", 0.0843, 0.501, 0.3428], ["Se", "4e", 0.1115, 0.7045, 0.0527], ["Se", "4e", 0.2031, 0.2053, 0.1233], ["Se", "4e", 0.3105, 0.6759, 0.8526], ["Se", "4e", 0.4078, 0.1985, 0.9397], ["Se", "4e", 0.4511, 0.5298, 0.1822]], "relaxed_in": "rev-vdW-DF2", "starting_structure": "a measured one from the Crystallography Open Database", "before_relaxation": {"space_group": "P2_1/c", "cell": {"a": 12.142, "b": 7.698, "c": 11.74, "beta": 111.55}, "sites": [["Na", "4e", 0.1402, 0.1071, 0.3767], ["Ce", "4e", 0.3431, 0.6059, 0.5885], ["P", "4e", 0.1934, 0.6123, 0.249], ["P", "4e", 0.3186, 0.0991, 0.7478], ["Se", "4e", 0.0863, 0.5017, 0.3432], ["Se", "4e", 0.1132, 0.7015, 0.0594], ["Se", "4e", 0.2031, 0.2074, 0.1269], ["Se", "4e", 0.3101, 0.6794, 0.8541], ["Se", "4e", 0.4062, 0.1951, 0.9365], ["Se", "4e", 0.4485, 0.5257, 0.182]]}}, "measured": ["Measured at an unlisted temperature: a = 12.142 Å, b = 7.698 Å, c = 11.740 Å and β = 111.55° (Aitken et al., Inorganic Chemistry, 2001; COD 4317421). The relaxed volume is 1.0% smaller. In the measured cell, the relaxed fractional coordinates put every atom within 0.08 Å of its measured place."], "notes_on_the_results": {"notes": ["Relaxed NaCeP₂Se₆: space group P2_1/c, 40 atoms in the primitive cell, 25.26 Å³ per atom, 4.59 g/cm³", "Neighbours: Na has 8 Se at 3.05 to 3.56 Å [1 more Se at 4.24 Å]. Ce has 9 Se at 3.04 to 3.46 Å. P1 and P2 have 3 Se at 2.20 to 2.24 Å and 1 P at 2.25 Å. Se1 has 1 P at 2.20 Å, 2 Na at 3.08 and 3.10 Å and 1 Ce at 3.46 Å. Se2 and Se3 have 1 P at 2.20 to 2.22 Å, 1 Ce at 3.04 to 3.05 Å and 2 Na at 3.07 to 3.56 Å. Se4 and Se5 have 1 P at 2.21 to 2.23 Å, 1 Na at 3.05 to 3.37 Å and 2 Ce at 3.10 to 3.31 Å. Se6 has 1 P at 2.24 Å and 2 Ce at 3.10 and 3.11 Å. The shortest Ce–P distance is 3.71 Å and Na–P 3.77 Å.", "Formation energy: −0.740 eV per atom, from bcc Na (space group Im-3m), fcc Ce (space group Fm-3m), black P (space group Cmce; measured enthalpies usually start from red P or else from white P, which lies higher) and trigonal Se (space group P3_121).", "Magnetism: undecided, since the lowest states are too close to rank with confidence. One has opposed spins and no net moment, and the results here are for another, which is ferromagnetic, with a net moment of 1.00 μB per formula unit (μ₀M = 0.046 T). The pairs that Se bridges at over 140° are Ce–Se–Ce at 6.24 Å (153°). The moments within atomic spheres, whose radii are about 0.4 of each atom's shortest bond and so grow with it, are Ce 0.99 μB.", "This is the lowest state found from nine collinear starts. On the structure relaxed from parallel spins, rougher runs with fewer k-points give the states these energies in meV per Ce, by the share of Ce–Ce pairs that are opposed: none at 5.22 Å, none at 5.75 Å, none at 6.24 Å and all at 7.95 Å, −0.2; parallel, 0; all at 5.22 Å, none at 5.75 Å, all at 6.24 Å and none at 7.95 Å, +0.6; all at 5.22 Å, none at 5.75 Å, all at 6.24 Å and all at 7.95 Å, +0.6. The differences below zero are too small for those runs to tell, and weren't followed up. The list leaves out further states, from +1.1 up.", "Band gap (rev-vdW-DF2): 0.20 eV, direct, at a point near k = (0, 0.32, 0). Both edges belong to the majority spin. The valence bands are as high at a point near k = (0.5, 0.17, 0), to within 0.01 eV. Here k is in the reciprocal axes of the conventional cell."]}, "run_times": {"this_calculation": ["The learned potential PET-MAD, first guess at the structure, which DFT may not use (40 atoms): 13 s on 4 vCPUs (Intel Xeon).", "VASP, rev-vdW-DF2 single point, 15 runs: from 2.6 min (40 atoms, 12 k-points, light settings) to 3.7 h (80 atoms, 6 k-points, spin-polarised, light settings) on 32 vCPUs, summing to 6.9 h.", "The learned potential PET-OMat, finite-difference Hessian to precondition DFT's relaxation (40 atoms): 14 s on 4 vCPUs (AMD EPYC).", "VASP, rev-vdW-DF2 relaxation (40 atoms, 12 k-points, spin-polarised, 6 steps): 62 min on 32 vCPUs (Intel Xeon).", "VASP, rev-vdW-DF2 single point with band energies (40 atoms, 24 k-points, bands at 84 k-points, spin-polarised): 44 min on 32 vCPUs (AMD EPYC).", "Together these used 277 vCPU-hours."]}}